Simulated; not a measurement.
{"formula": "CuHg2GaSe4", "space_group": "I-4", "property": "surface energy and work function", "of": {"face": "(1 0 2)", "terminations": ["half a plane of Se, with Se at 1.74 Å and CuHg2GaSe2 at 1.88 Å beneath it as cut", "half a plane of Se, with CuHg2GaSe2 at 0.18 Å beneath it as cut"]}, "method": {"name": "r²SCAN+rVV10 on a slab", "program": "dft", "known_error": "In our r²SCAN tests, work functions were 0.2 eV too low on average and up to 0.7 (37 faces of 16 crystals), and five elements' mean surface energies within 21% of measurement; compounds' are untested."}, "notes": ["The surface stress is rough: in our test on one face of a metal, it went from 0.8 to 1.9 N/m with the mesh and the thickness.", "The cut leaves half of one plane on each side, and a face that ends in a whole plane can have very different values.", "The cut breaks 5.1 Hg–Se (2.66 to 2.68 Å), 2.6 Ga–Se (2.42 Å) and 1.5 Cu–Se (2.39 Å) bonds per nm², for the two new faces together.", "The slab's two sides differ, so its energy and stress are their means, and any pair of numbers is in the order of the terminations.", "The slab is bare and stoichiometric. A learned potential (PET-OMat) chose its cut and starting positions, from which r²SCAN+rVV10 relaxed it, with its middle held. A reconstruction may have been missed, and no other thickness was tried.", "The values leave out spin–orbit coupling.", "The remaining notes are on the crystal's structure and ground state.", "r²SCAN+rVV10 puts Cu's and Ag's filled d levels too high, so such a compound's gap is typically 0.6 to 1.1 eV too narrow, and can close."], "caution": "Some of these results are doubtful; see the notes after them.", "structure": {"cell": {"a": 5.9, "c": 11.474}, "sites": [["Cu", "2a", 0, 0, 0], ["Hg", "2b", 0, 0, 0.5], ["Hg", "2c", 0, 0.5, 0.25], ["Ga", "2d", 0, 0.5, 0.75], ["Se", "8g", 0.2115, 0.2487, 0.8768]], "relaxed_in": "r²SCAN+rVV10", "starting_structure": "a calculated one from the Alexandria database", "slab": {"atoms": 80, "thickness_A": 10.3, "surface_cell": {"a": 5.9, "b": 32.92, "gamma": 90.0}}}, "values": {"mean_surface_energy_J_per_m2": 0.52, "work_function_eV": null, "mean_tensile_surface_stress_averaged_over_directions_N_per_m": 0.4, "outer_atoms_move_out_from_slab_middle_A": [{"Se": -0.7}, {"Se": 0.03}]}, "ground_state": {"method": "r²SCAN+rVV10", "program": "dft", "energy_above_hull_meV_per_atom": 10, "magnetic_order": "none"}, "notes_on_the_results": {"notes": ["The crystal has next to no gap, but the slab has one of 0.61 eV, and its Fermi level is taken at the middle of that. So its levels are unreliable, and aren't given as values.", "Relaxing forms new Se–Se bonds of 2.49 Å.", "It moves Se atoms by up to 2.0 Å, so the values are of a face that has rearranged, and may no longer end as it was cut.", "Another cut of this face gives 0.44 J/m², as the mean of its two sides."]}, "run_times": {"this_property": ["The learned potential PET-OMat, first guess at the structure, which DFT may not use (8 atoms): 9 s on 4 vCPUs (AMD EPYC).", "The learned potential PET-OMat, screening and relaxations of candidate slabs, 3 runs (at most 112 atoms): from 56 s (1 face) to 4.1 min (14 faces) on 16 vCPUs, summing to 6.6 min.", "r²SCAN+rVV10 relaxation in a fixed cell, 5 runs (cell with vacuum): from 1.8 min (24 atoms, 36 k-points, 6 steps) to 10 min (48 atoms, 25 k-points, 17 steps) on 16 vCPUs (AMD EPYC), summing to 28 min.", "r²SCAN+rVV10 single point, 9 runs: from 34 s (8 atoms, 1,024 k-points) to 6.2 min (80 atoms, 20 k-points, cell with vacuum) on 16 vCPUs, summing to 22 min.", "r²SCAN+rVV10 single point with band energies, 4 runs (cell with vacuum): from 2.0 min (24 atoms, 64 k-points, bands at 20 k-points) to 10 min (80 atoms, 20 k-points, bands at 14 k-points) on 16 vCPUs (AMD EPYC), summing to 18 min.", "Together these used 20 vCPU-hours.", "These runs were for 5 cuts of its faces together."]}}